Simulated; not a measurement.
{"formula": "LiZn(CO3)(OH)", "space_group": "Pmn2_1", "property": "point defect", "of": {"defect": "Zn vacancy"}, "method": {"name": "r²SCAN supercell at one k-point, searched from several starting structures in PBEsol, corrected for its size, and set against HSE06's band edges", "program": "VASP 6.6.1, with our DFT code for the band edges and the permittivity, and pydefect 0.10.1 for the correction"}, "notes": ["Charges from +4 to −2 were calculated, in a supercell of 96 atoms whose images lie 10.6 Å apart. There, at one mean-value k-point, away from Γ, VASP relaxed 39 defect structures with PBEsol, and then, with r²SCAN, the best at each charge that the defect held. A relaxation stops, often at its first step in the second functional, once it is predicted to gain under 4 meV more in the first or 8 meV in the second, and that gain is counted. One that runs out of steps may have up to 50 meV left. The size correction (after Kumagai and Oba) uses a static permittivity of 4.6 to 7.7 by axis.", "Only the nearest neighbours are listed, so longer bonds may be left out.", "The remaining notes are on the crystal's structure and ground state.", "The gap in r²SCAN is typically 20 to 30% too narrow, by our tests."], "caution": "Some of these results are doubtful; see the notes after them.", "values": {"stable_charges": null, "transition_levels": null, "formation_energy_with_fermi_level_at_valence_band_top_eV": null, "formation_energy_with_fermi_level_in_mid_gap_eV": null}, "structure": {"cell": {"a": 3.305, "b": 5.292, "c": 9.531}, "sites": [["Li", "2a", 0, 0.1668, 0], ["Zn", "2a", 0, 0.4295, 0.338], ["H", "2a", 0, 0.6283, 0.029], ["C", "2a", 0, 0.9413, 0.2715], ["O", "2a", 0, 0.1485, 0.1996], ["O", "2a", 0, 0.5258, 0.9436], ["O", "2a", 0, 0.728, 0.2079], ["O", "2a", 0, 0.9549, 0.4061]], "relaxed_in": "r²SCAN", "starting_structure": "a calculated one from the Open Quantum Materials Database"}, "ground_state": {"method": "r²SCAN", "program": "our DFT code", "energy_above_hull_meV_per_atom": 0, "magnetic_order": "none"}, "notes_on_the_results": {"notes": ["The band edges are HSE06's, by our DFT code, 5.9 eV apart. Aligned by the mean electrostatic potential, HSE06's valence-band top lies 0.94 eV below r²SCAN's, and its conduction-band bottom 0.46 eV above r²SCAN's, whose gap is 4.52 eV with the supercell's settings. Unless it is said below, a deep level stays put while those edges move, so its depth changes by that edge's shift.", "The defect's levels aren't settled, since at a charge of 0 a run didn't finish or didn't settle.", "The study goes on without counting those runs of the defect, so none of the numbers below is settled. As the Fermi level rises through the gap, the defect's charge goes from +2 to 0, then −1, then −2. (+2/0) isn't settled: at a charge of +1, its electron might trap itself in so polar a crystal, and no distortion that would trap it was calculated. Whatever that state's energy, the charges +2 and 0 cross 0.38 eV above the valence-band top and 5.55 eV below the conduction-band bottom. The charge of 0 may not be stable at all, since the state at a charge of +1 may lie lower. (0/−1) isn't settled: it comes out 1.83 eV above the valence-band top and 4.10 eV below the conduction-band bottom, but would move towards the trapped hole's level by as much as that one is too deep. The crossing (0/−2) doesn't depend on that, and lies 2.62 eV above the valence-band top. (−1/−2) lies 3.41 eV above the valence-band top and 2.52 eV below the conduction-band bottom: its hole traps itself on and around one O (one with 1 C and 1 Li neighbours). That comes from the closed shell's own orbital, counted from the band edge, which avoids the self-interaction that spreads such a carrier. This level moves with that edge, so HSE06's shift is no part of its depth.", "At a charge of −2, its 4 nearest O (at first 1.95 to 2.01 Å away) move about 0.15 Å outwards. At a charge of 0, one H atom nearby moves 2.5 Å, into the empty site, and then has 1 O at 0.98 Å, and two O have formed a bond of 1.48 Å. At a charge of +2, one H atom nearby moves 3.4 Å, into the empty site, and then has 1 O at 0.99 Å, and 3 atoms have between them formed 2 O–O bonds of 1.40 to 1.53 Å. At a charge of −1 the defect has the trapped hole. 50% of its orbital is on one O, with 44% in all on two more O nearby. The first O's bond to C, of 1.25 Å, lengthens by 0.02 Å, and its bond to Li, of 1.81 Å, lengthens by 0.12 Å. Farther out, one Zn at 3.96 Å moves most, by 0.28 Å.", "Formation energy, not settled: 2.55 eV with the Fermi level in mid-gap (2.94 eV at the valence-band top and −2.93 eV at the conduction-band bottom), under the conditions of growth that favour the defect most, with a chemical potential, counted from the element at 0 K, of −2.28 eV for Zn, in equilibrium with O₂ gas at 1000 K and 1 bar, solid Li₂CO₃ from the Materials Project, solid ZnCO₃ from the Materials Project and solid H₂O from the Materials Project. Under the conditions that favour it least, it costs 0.83 eV more. Where the energy is below zero, the defect would form until it had moved the Fermi level.", "At a charge of −1 the defect can capture an electron from the conduction-band bottom, which frees 2.52 eV. Its luminescence isn't settled, since its levels aren't, so these numbers are only for information. The atoms then move, by 2.7 amu^½ Å in mass-weighted distance, and give 1.06 eV to phonons, so the emission peaks at 1.46 eV. Of that relaxation, 0.38 eV is the correction for the cell's size, mostly for the ions' polarisation beyond it. The motion and its forces are only those within the cell. By the forces that set off that motion, the phonons' mean energy is 112 meV, and so the Huang–Rhys factor is 9.4. That makes the band 0.81 eV wide at half its height in the cold, and 0.82 eV at 300 K. The two states' parabolas cross 0.51 eV up, which is the classical barrier to capture without light. Any error in HSE06's gap passes into these energies.", "At a charge of +4, +2 and 0 at least one starting structure didn't settle, or rearranged the whole cell, and is left out. At a charge of 0 or above, the vacancy's holes can bond the anions around it in many ways. So further starting structures brought those anions together, or moved one towards the empty site. The most promising new structures, if any, were also relaxed in r²SCAN, and count where it finds them clearly lower. A still lower one isn't ruled out.", "These further numbers aren't settled. States at a charge of +3 and +1 aren't counted, since this method can't put a further, loosely held hole on the same footing as the trapped first one. If they are counted, then by r²SCAN's own states, at +4, +3, +2, +1, 0, −1 and −2, without the trapped one, (+3/+2) lies 0.23 eV above the valence-band top, and the metastable (+2/+1) lies 0.64 eV above the valence-band top."], "on_the_method": {"known_error": "This sort of defect wasn't checked systematically, but donors' levels deeper than 0.1 eV were 0.4 eV from measured ones on average, and anion vacancies' 0.6 eV; formation energies were 0.5 eV off for Schottky and Frenkel pairs, nearly all in halides, and a like calculation of neutral oxygen vacancies was 0.8 eV off."}}, "run_times": {"this_property": ["Our DFT code, r²SCAN single point (16 atoms, 60 k-points): 9 s on 4 vCPUs (Intel Xeon).", "Our DFT code, HSE06 single point with band energies (16 atoms, 30 k-points, bands at 3 k-points): 36 s on 16 vCPUs (AMD EPYC).", "Our DFT code, r²SCAN single point with band energies (16 atoms, 150 k-points, bands at 4 k-points): 14 s on 4 vCPUs (Intel Xeon).", "Our DFT code, r²SCAN DFPT Γ-point phonons, permittivity and Born charges with their ground state (16 atoms, 60 k-points, further k-points of its own for the field's response): 35 s on 16 vCPUs (AMD EPYC).", "pydefect, finite-size charge corrections, 37 runs: 2 to 4 s each on 4 vCPUs, summing to 86 s.", "Its runs, timed or not, include those on the perfect crystal, and any on an element, but not those behind its hull of competing phases."]}}